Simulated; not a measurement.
{"formula": "Ru2Sb3Te", "space_group": "Pm", "property": "magnetic ground state among collinear orders", "method": {"name": "r²SCAN", "program": "dft", "known_error": "On metals with no moment on V to Ni or in an f shell in our tests, it told rightly whether a magnet has a net moment or is an antiferromagnet in 4 of 7, gave moments to 7 of 18 that have no magnetic order, and made weak magnets' moments several times too large. Its competing phases and elements may have used any of our builds. Put on one zero, their energies agreed within 0.13 meV per atom in nine of ten, but about one magnetic run in fifty ended in another state."}, "notes": ["The moments are spins alone, and a site's is that within a sphere whose radius is about 0.4 of its atom's shortest bond.", "A label such as Ru1 counts that element's sites, in the structure's order.", "The values with spin–orbit coupling rest on a further run, with no atom moved and the spins started along c. All the others leave it out.", "The magnetic orders were compared without spin–orbit coupling, which is strong on Ru, and can change which is lowest.", "r²SCAN can give a metal moments that are too large, or that the real one lacks, and can choose the wrong order."], "caution": "Some of these results are doubtful; see the notes after them.", "values": {"magnetic_order": "antiferromagnetic", "kind_of_order_is_decided_in_this_method": false, "net_moment_μB_per_formula_unit": 0.0, "site_moments_μB": {"Ru1": [0.46, -0.46], "Ru2": [0.34, -0.34]}, "with_spin_orbit": {"sizes_of_spin_moments_μB": {"Ru": 0.41}}, "without_it_on_the_same_k_points": {"sizes_of_spin_moments_μB": {"Ru": 0.41}}, "list_of_orders": [{"order": "the ground state's order (spins opposed in all of the Ru1–Ru2 pairs at 4.70 Å, 1/3 at 4.76 Å, all of the Ru1–Ru1 pairs at 5.85 Å and none at 6.67 Å)", "energy_meV_per_magnetic_atom": -1.4}, {"order": "spins opposed in none of the Ru1–Ru2 pairs at 4.70 Å, 2/3 at 4.76 Å, all of the Ru1–Ru1 pairs at 5.85 Å and none at 6.67 Å", "energy_meV_per_magnetic_atom": -1.2}, {"order": "parallel spins", "energy_meV_per_magnetic_atom": 0}]}, "structure": {"cell": {"a": 5.854, "b": 3.392, "c": 6.666, "beta": 90.49}, "sites": [["Ru", "1a", 0, 0, 0], ["Ru", "1b", 0.4957, 0.5, 0.4971], ["Sb", "1a", 0.1851, 0, 0.6374], ["Sb", "1a", 0.8096, 0, 0.359], ["Sb", "1b", 0.6944, 0.5, 0.8491], ["Te", "1b", 0.3113, 0.5, 0.134]], "relaxed_in": "r²SCAN", "starting_structure": "a calculated one from the Open Quantum Materials Database"}, "ground_state": {"method": "r²SCAN", "program": "dft", "energy_above_hull_meV_per_atom": 58}, "notes_on_the_results": {"notes": ["By their coarse meshes of k-points, the list's energies can be several meV off.", "The magnetic order is undecided, since the lowest states are too close to rank with confidence. One of them has a net moment of 1.0 μB per formula unit, and the values are for another. Spins are parallel out to 3.39 Å, and opposed in all of the Ru1–Ru2 pairs at 4.70 Å and in 1/3 at 4.76 Å. The spins form (100) layers 3.0 Å apart, two up and two down.", "This is the lowest state found from 14 collinear starts. The list's distances and energies, per Ru, are from rougher runs with fewer k-points, on the structure relaxed from parallel spins. With the two compared states relaxed and with the full k-points, this state lies 1.1 meV per Ru below parallel spins. The list leaves out further states, from +1.6 up."]}}